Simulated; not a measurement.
{"formula": "Li2SrThCl8", "space_group": "P2/m", "property": "refractive index and optical absorption", "method": {"name": "r²SCAN+rVV10 by independent particles, moved to HSE06's gap, without excitons, local fields, phonons or spin–orbit coupling", "program": "dft", "known_error": "In our tests on 54 crystals with direct gaps over 1.2 eV, it missed the refractive index measured below the gap by 3% on average, while Abbe numbers were about a quarter too high, and absorption near the edge was often only half the measured."}, "notes": ["The onsets rest on HSE06's gap, which is too narrow in such halides, and leave out excitons, which lower a real edge and so take back part of that error. In our tests on five, that gap lay from 1.5 eV under the measured edge of absorption to 0.3 above it.", "Coordinates of k are in the reciprocal axes of the conventional cell.", "The remaining notes are on the crystal's structure and ground state.", "The gap of a halide in r²SCAN+rVV10 is typically 25 to 35% too narrow, by our tests."], "structure": {"cell": {"a": 6.094, "b": 8.695, "c": 6.123, "beta": 93.33}, "sites": [["Li", "2i", 0, 0.195, 0], ["Sr", "1g", 0.5, 0, 0.5], ["Th", "1h", 0.5, 0.5, 0.5], ["Cl", "2m", 0.2153, 0, 0.8432], ["Cl", "2n", 0.2337, 0.5, 0.8249], ["Cl", "4o", 0.2553, 0.2653, 0.319]], "relaxed_in": "r²SCAN+rVV10", "starting_structure": "a calculated one from the Alexandria database"}, "values": {"refractive_index_at_long_wavelengths": 1.71, "electronic_permittivity": 2.93, "refractive_index_at_589_nm": 1.74, "refractive_index_at_589_nm_by_polarisation": {"at 43° from a": 1.71, "along b": 1.74, "at 40° from c": 1.76}, "birefringence_at_long_wavelengths": 0.044, "birefringence_at_589_nm": 0.048, "abbe_number": 41, "onset_of_direct_absorption_at_1_per_μm_eV": 5.73, "onset_above_band_gap_eV": 0.19, "onset_of_direct_absorption_at_10_per_μm_eV": 6.08, "direct_absorption_at_589_nm_per_μm": 0, "efficiency_of_an_ideal_solar_cell_0.5_μm_thick_by_direct_absorption_percent": 0.0}, "ground_state": {"method": "r²SCAN+rVV10", "program": "dft", "energy_above_hull_meV_per_atom": 95, "magnetic_order": "none"}, "notes_on_the_results": {"notes": ["Every transition is moved up by 0.96 eV, which makes the least direct gap 5.53 eV, as in HSE06. That is also its band gap.", "The transition across r²SCAN+rVV10's least direct gap, at a point near k = (0.41, 0.48, −0.34), is forbidden or nearly so: its Kane energy 2|p|²/m is under 0.01 eV. The first transition at that point whose mean Kane energy is 1 eV or more lies 1.50 eV higher.", "Some polarisation reaches 1 per μm at 5.64 eV, and at 5.92 eV all of them do, a spread of 0.28 eV. The first polarisation lies nearly perpendicular to the ab plane and the last along b, 90° apart. In between, the strongest absorption falls back to 0.78 per μm, at 5.70 eV.", "Up to 13 eV, the mean ε₂, smoothed by 0.1 eV, has peaks of 3.1 at 7.3 eV, 3.6 at 8.9 eV and 4.4 at 10.5 eV."]}, "run_times": {"this_property": ["HSE06 single point with band energies (12 atoms, 3×3×3 k-mesh, bands at 10 k-points): 25 s on 16 vCPUs (Intel Xeon).", "r²SCAN+rVV10 single point with independent-particle optics (12 atoms, 60 k-points, 118 bands, k·p interpolation between the k-points): 68 s on 4 vCPUs (Intel Xeon).", "r²SCAN+rVV10 single point with independent-particle optics (12 atoms, 60 k-points, 1 k-point for the optics, 50 empty bands): 37 s on 4 vCPUs (Intel Xeon).", "Together these used 14 vCPU-minutes."]}}